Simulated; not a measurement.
{"formula": "IrPtIn2", "space_group": "P4/mmm", "property": "Bader charges", "method": {"name": "r²SCAN, with Bader's analysis of the density", "program": "our DFT code", "known_error": "In our tests on over 100 crystals, our DFT code's and VASP's mean charges of an element differed by 0.01 e in the median, and by about 0.3 e at most, in perchlorates, where our DFT code's match a calculation with all the electrons."}, "notes": ["A Bader charge is not an oxidation state: in a salt it's usually smaller, and in an alloy it also counts how the atoms share the space.", "Our own script averages the atoms' charges, and gives any maximum of the density on a bond between two like atoms of a non-metal or metalloid to those atoms.", "Electrons between the atoms, as in an electride, count as an atom's unless the density has a maximum there.", "The values leave out spin–orbit coupling."], "values": {"mean_charges_e": {"Ir": -0.93, "Pt": -0.83, "In": 0.88}, "mean_basin_volumes_Å3": {"Ir": 19.8, "Pt": 20.4, "In": 14.2}}, "structure": {"cell": {"a": 3.04, "c": 7.438}, "sites": [["Ir", "1a", 0, 0, 0], ["Pt", "1b", 0, 0, 0.5], ["In", "2h", 0.5, 0.5, 0.2418]], "relaxed_in": "r²SCAN", "starting_structure": "a calculated one from the Alexandria database"}, "ground_state": {"method": "r²SCAN", "program": "our DFT code", "energy_above_hull_meV_per_atom": 135, "magnetic_order": "none"}, "run_times": {"this_property": ["Our DFT code, r²SCAN single point with Bader charges (4 atoms, 2,904 k-points): 26 s on 4 vCPUs (Intel Xeon)."]}}